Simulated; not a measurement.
{"title": "A matched pair for the selective deposition of TiO₂: Ti(NMe₂)₄, with SiMe₃(NMe₂) as the inhibitor, on Ru(0001) and on TiO₂", "precursor": "Ti(NMe₂)₄ [tetrakis(dimethylamido)titanium]", "inhibitor": "SiMe₃(NMe₂) [(dimethylamino)trimethylsilane]", "co-reactant": "H₂O [water]", "series": ["Selective deposition: each precursor, after SiMe₃(NMe₂) [(dimethylamino)trimethylsilane], on two surfaces. The first is bare Ru(0001), and the second is amorphous TiO₂ with 4.1 OH per nm²", "Selective deposition: Ti(NMe₂)₄ [tetrakis(dimethylamido)titanium], after each inhibitor, on two surfaces. The first is bare Ru(0001), and the second is amorphous TiO₂ with 4.1 OH per nm²"], "method": "Plane-wave PAW DFT, on periodic slabs. Learned potentials quenched any glass and proposed the poses and paths, and r²SCAN+rVV10 refined the lowest, so it gives the structures, bond lengths and charges. The other functionals' energies are single points on those structures, with hybrids only where the slab has a gap. A lower pose or path may exist, and only a few sorts of first reaction were searched. On a layer those were up to three sorts at what is left of the surface, and one attack on the inhibitor.", "known_errors": "Such calculations failed our test of whether they predict a measured selectivity. A kinetic rule, which we fixed beforehand, turned their energies into a call of growth on one surface, on the other, or with no selectivity. It was right for 22 of 50 published cases (44%), where always saying “no selectivity” is right for 25. Of the 25 selective cases it got 6 and had 3 backwards, and it called 9 of the other 25 selective. Where all the functionals agreed it was right for 19 of 38. On 24 further cases it got 11, as does that same guess. This tests the slabs, the energies and that rule together, and says nothing of any one energy's accuracy. The simpler comparisons of rates that are given here weren't tested themselves, and neither they nor the methods' agreement should be read as a forecast of whether or where a film grows. Each surface is one small, ideal patch, which is taken to stay as it is. A rate is that of the most reactive site that was found, however scarce, so a face with few such sites can seem as reactive as one with many. Steps, grain boundaries, dirt, later reactions, the precursor's decomposition in the gas and the growth of nuclei are left out, so a ratio of first steps' rates isn't a film's selectivity. This method's transition states missed our check against measurements: r²SCAN+rVV10 put 18 of 19, mostly of small molecules on silicon and metals, lower against the gas than experiments do, and was off by 0.38 eV on average (76% of their mean size, or 3.7 decades in a rate at 250 °C), and rev-vdW-DF2 by 0.30 eV (59%). A second check judged r²SCAN+rVV10's mean errors by pass marks that we fixed beforehand. Its measurements are mostly of small molecules, and its desorptions mostly of weakly bound ones, near 200 K. The 55 free-energy barriers to desorption from metals were 22% off, mostly too high, which passes, but is no better than guessing one value for all (rev-vdW-DF2 was 30% off, mostly too low, and misses). Without Au and Ag r²SCAN+rVV10's error is 32%, which would miss. The 31 on bare oxides and graphite were 18% off, which passes (rev-vdW-DF2 was 29% off, and misses). The 20 prefactors of desorption were 1.5 decades off, mostly too high, which only just passes, but is no better than guessing one value for all. The 16 free-energy barriers to a first reaction on metals were 26% off, mostly too low, which misses (rev-vdW-DF2 was 26% off, mostly too low, and misses). The 14 free-energy barriers to a layer's decomposition on metals were 51% off, mostly too high, which misses, and is no better than guessing one value for all (rev-vdW-DF2 was 50% off, and misses). The worst was four times too high, in a perfect layer that left its fragments no free site, and 3 more layers gave no value. The 10 chances that a precursor reacts at a collision were 4.2 decades off, too high in 8, which misses, and is no better than guessing one value for all (rev-vdW-DF2 was 4.0 decades off, too high in 8, and misses). About half of those references are our estimates from the dose that saturates a face, whereas the calculation is for its best site. The 12 chances that H₂ or CH₄ reacts at a collision with a metal were 1.6 decades off, too high in 12, which passes (rev-vdW-DF2 was 1.0 decades off, too high in 10, and passes). The 43 full layers' densities were 27% off, which misses. On metals the outcome was right for 42 of 43 molecules that react on heating, and 18 of 27 that leave whole, which misses. Another 5 of its slowest cases hadn't ended. No rate was checked for a precursor of Mo, Ru or Hf, on a native oxide, or for any precursor on a layer.", "definitions": "Energies are electronic ones, in eV, with no zero-point term. A binding energy, a top and a reaction energy count from the surface and the molecule apart, and are negative where they lie lower. A reaction's top is its highest saddle, or what stands in for one, and its products may lie higher still. Its barrier is that top above the whole molecule's bound state, as it's given. No barrier was searched between that state and the gas or a path's start, so the desorption barrier is taken as the binding's size. A reaction's values are those of the site where its path was followed, and its product may lie lower at another. A table of the fastest reaction's rates takes each method's own fastest at each temperature. But on a layer each reaction's way in from the gas was followed too, and gives the top where it's the harder step. A layer's loss counts from the intact layer, with any co-reactant apart. It's that of one of the better-held molecules, so a weaker one may go sooner, and the last ones later. A method that has no value for it is given r²SCAN+rVV10's in the fates. Those and the uptakes are a freshly dosed layer's, before any co-reactant. A star marks what is bound to the surface, and ·H a molecule or ligand that has taken up a hydrogen.", "rates": {"about": "Rates are by transition-state theory, from each named method's energies on r²SCAN+rVV10's structures, with a value for each temperature. The spread is the range of the methods' logarithms. rev-vdW-DF2 and optB88-vdW are close kin, so their agreement shows little. Gases are ideal, with their translation, rigid rotation, symmetry number and spin. Calculated vibrations are r²SCAN+rVV10's harmonic ones, of the whole molecule and of the surface's light atoms that it engages. A small imaginary one counts as real, and any under 50 cm⁻¹ is raised to that. Estimated vibrations come from a rule of ours, which turns a gas's rigid motions into soft vibrations and is fitted to calculated ones, so their prefactors are only typical ones. On 919 calculated states, most of them outside that fit, it misses the free energy's thermal part by 12% on average (about 13-fold in a rate at 280 °C), and by far more with bulky ligands, so it's shifted to match a like calculated state where there is one. For a bulky precursor that is bonded or reacting on an insulator's layer, that shift instead comes from fits of ours to how tightly its structure is held, made on about 4,000 calculated states. With each face left out in turn, they miss those states' thermal part by 5% on average (about threefold in a rate at 250 °C). They're less sure in the most crowded states, and at a top that is no saddle. On a conductor's layer the same fits are used, and are less sure, since they were made on insulators. They're corrected there by half of their mean miss on the clean face, for that precursor or else for others. Every site is taken to cover 0.2 nm², to match the calculated one, to ignore its neighbours and to trap each molecule that strikes it while it's empty. Desorption follows from that by detailed balance. “At once” marks a constant over kT/h, about 10¹³ s⁻¹, where this theory fails and no spread is given. A reaction's rate is how fast an unreacted site is converted for good, if that were its only reaction. A product can fall back until its by-product leaves, or until a further step uses it up, which is assumed to take a second. Only the time that a site spends unreacted is counted, so a rate can exceed that step's. A reaction with no barrier, whose product lies below the bound molecule, is taken straight from the gas, with no wait as that molecule, so its rate is an upper limit. A layer's group that leaves as a molecule counts as lost only once it's in the gas. An H atom that splits off an arriving molecule on a metal is assumed not to return. The rate includes the wait for a molecule, so it can't exceed the collisions, and methods that all reach that limit may still differ on the barrier. Tunnelling, other conformers and a weakly bound molecule's free gliding are left out, so the spread isn't the whole error. These are single steps on an ideal face, and not rates of growth.", "celsius": [150, 250, 350], "pressures_Pa": {"inhibitor": 100, "co-reactant": 100}}, "surfaces": {"Ru(0001)": {"is": "bare Ru(0001)", "work_function_eV": {"r²SCAN+rVV10": 5.15}}, "TiO₂": {"is": "amorphous TiO₂ with 4.1 OH per nm²", "note": "This is one patch of 1.5 nm² of one glass, whose sites differ from each other and from other patches'. It has a hollow about 5 Å deep. In r²SCAN+rVV10 its three water molecules gain 1.35, 1.05 and 0.44 eV in turn, so the last is too weakly bound to stay even in moist air, and the second would probably desorb in a hot, dry reactor.", "slab's_band_edges_from_the_vacuum_eV": {"r²SCAN+rVV10": {"highest_filled": -7.81, "lowest_empty": -4.6}, "HSE06-D3(BJ)": {"highest_filled": -8.55, "lowest_empty": -4.15}}}}, "precursor_on_the_clean_surfaces": {"Ru(0001)": {"cell": "1.01 nm², 64 atoms before the gas, 3×3 k-points and 510 eV", "doubts": ["Some of these results are doubtful; see the notes after them."], "whole_molecule": {"held_by": "3 bonds between its Ti and the face's Ru and 3 bonds between its N and the face's Ru", "shortest_distances_Å": {"its Ti to the face's Ru": 2.76, "its N to the face's Ru": 2.16}, "its_most_stretched_bond": "Ti–N, by 8%", "bader_charge_of_the_bound_molecule_e": -0.11, "binding_energy_eV": {"r²SCAN+rVV10": -3.74, "rev-vdW-DF2": -3.02, "optB88-vdW": -2.98, "spread": "0.76 eV (20%)"}, "vibrations": "calculated", "desorption": {"log10_prefactor_per_second_at_250_C": 23.8, "log10_rate_constant_per_second": {"r²SCAN+rVV10": [-20.6, -12.1, -6.3], "rev-vdW-DF2": [-12.0, -5.1, -0.5], "optB88-vdW": [-11.5, -4.8, -0.2], "spread": [9.1, 7.3, 6.1]}}}, "fastest_reaction_by_r²SCAN+rVV10_at_250_C": {"equation": "Ti(NMe₂)₄ → C₈H₂₃N₄Ti* + H*, by C–H scission", "doubts": ["Some of these results are doubtful; see the notes after them."], "sort": "scission of one of its C–H bonds", "lengths_at_its_top_Å": {"C–H, parting": 1.52}, "bader_charge_of_the_gas's_atoms_at_its_end_e": -0.6, "barrier_eV": {"r²SCAN+rVV10": 0.39, "rev-vdW-DF2": 0.37, "optB88-vdW": 0.45, "spread": "0.08 eV (21%)"}, "top_eV": {"r²SCAN+rVV10": -3.35, "rev-vdW-DF2": -2.65, "optB88-vdW": -2.53, "spread": "0.82 eV (24%)"}, "reaction_energy_eV": {"r²SCAN+rVV10": -4.35, "rev-vdW-DF2": -3.58, "optB88-vdW": -3.42, "spread": "0.93 eV (21%)"}, "vibrations": "calculated", "log10_prefactor_per_second_at_250_C": 13.1, "notes_on_the_results": {"doubts": ["On its path the molecule comes near its periodic image, so the values include that contact."]}}, "log10_rate_of_the_fastest_reaction_per_site_per_second": {"r²SCAN+rVV10": [4.1], "rev-vdW-DF2": [4.1], "optB88-vdW": [4.1]}, "other_reactions": [{"equation": "Ti(NMe₂)₄ → Ti(NMe₂)₃* + NMe₂*", "no_result": "DFT followed it, but its top, its product or its rate was unsound, so its values are left out. As calculated it wasn't clearly faster than those that are given, though it might be."}], "notes_on_the_results": {"doubts": ["The bound molecule comes within 3.0 Å of its periodic image, so its energy includes that contact."]}}, "TiO₂": {"cell": "1.46 nm², 117 atoms before the gas, 1×1 k-points and 540 eV", "whole_molecule": {"held_by": "2 bonds between its N and the face's Ti and 1 bond between its Ti and the face's O", "shortest_distances_Å": {"its N to the face's Ti": 2.21, "its Ti to the face's O": 2.16}, "its_most_stretched_bond": "Ti–N, by 10%", "bader_charge_of_the_bound_molecule_e": 0.29, "binding_energy_eV": {"r²SCAN+rVV10": -1.97, "rev-vdW-DF2": -1.49, "optB88-vdW": -1.86, "HSE06-D3(BJ)": -1.93, "ωB97M-V": -1.97, "spread": "0.48 eV (24%)"}, "vibrations": "calculated", "desorption": {"log10_prefactor_per_second_at_250_C": 24.3, "log10_rate_constant_per_second": {"r²SCAN+rVV10": [3.2, 7.3], "rev-vdW-DF2": [8.9, 11.9, "at once"], "optB88-vdW": [4.6, 8.4, 10.9], "HSE06-D3(BJ)": [3.7, 7.7, 10.3], "ωB97M-V": [3.3, 7.3]}}}, "fastest_reaction_by_r²SCAN+rVV10_at_250_C": {"equation": "O–H* + Ti(NMe₂)₄ → O–Ti(NMe₂)₃* + HNMe₂", "doubts": ["Some of these results are doubtful; see the notes after them."], "sort": "exchange of its NMe₂ with the face's O–H", "reaction_energy_with_the_by_product_in_the_gas_eV": {"r²SCAN+rVV10": -1.88, "rev-vdW-DF2": -1.64, "optB88-vdW": -1.9, "HSE06-D3(BJ)": -2.02, "ωB97M-V": -1.91, "spread": "0.38 eV (20%)"}, "desorption_barrier_of_the_by_product_eV": {"r²SCAN+rVV10": 0.67, "rev-vdW-DF2": 0.52, "optB88-vdW": 0.64, "HSE06-D3(BJ)": 0.58, "ωB97M-V": 0.69, "spread": "0.17 eV (25%)"}, "vibrations": "calculated", "notes_on_the_results": {"doubts": ["No barrier was found on the path to its product, so its rate is an upper limit."]}}, "log10_rate_of_the_fastest_reaction_per_site_per_second": {"r²SCAN+rVV10": [4.1], "rev-vdW-DF2": [4.1], "optB88-vdW": [4.1], "HSE06-D3(BJ)": [4.1], "ωB97M-V": [4.1]}, "other_reactions": [{"equation": "Ti(NMe₂)₄ → Ti(NMe₂)₃* + NMe₂*", "doubts": ["Some of these results are doubtful; see the notes after them."], "r²SCAN+rVV10": {"top_eV": -1.75, "reaction_energy_eV": -1.9}, "notes_on_the_results": {"doubts": ["At 250 °C its product mostly falls back.", "One of its bonds parts where no saddle was located, so its saddle is that of another stage.", "Its reaction energy is that of a lower form of the product, to which no way was calculated."]}}]}}, "inhibitor_on_the_clean_surfaces": {"Ru(0001)": {"cell": "1.01 nm², 64 atoms before the gas, 3×3 k-points and 510 eV", "whole_molecule": {"held_by": "1 bond between its N and the face's Ru", "shortest_distances_Å": {"its N to the face's Ru": 2.35}, "its_most_stretched_bond": "Si–N, by 5%", "bader_charge_of_the_bound_molecule_e": 0.03, "binding_energy_eV": {"r²SCAN+rVV10": -1.45, "rev-vdW-DF2": -1.1, "optB88-vdW": -1.15, "spread": "0.35 eV (24%)"}, "vibrations": "calculated", "desorption": {"log10_prefactor_per_second_at_250_C": 18.7, "log10_rate_constant_per_second": {"r²SCAN+rVV10": [1.7, 5.0, 7.2], "rev-vdW-DF2": [5.9, 8.4], "optB88-vdW": [5.3, 7.9, 9.6]}}}, "fastest_reaction_by_r²SCAN+rVV10_at_250_C": {"equation": "SiMe₃(NMe₂) → C₅H₁₄NSi* + H*, by C–H scission", "doubts": ["Some of these results are doubtful; see the notes after them."], "sort": "scission of one of its C–H bonds", "lengths_at_its_top_Å": {"C–H, parting": 1.45}, "bader_charge_of_the_gas's_atoms_at_its_end_e": -0.6, "barrier_eV": {"r²SCAN+rVV10": 0.3, "rev-vdW-DF2": 0.34, "optB88-vdW": 0.47, "spread": "0.17 eV (57%)"}, "top_eV": {"r²SCAN+rVV10": -1.16, "rev-vdW-DF2": -0.77, "optB88-vdW": -0.69, "spread": "0.47 eV (41%)"}, "reaction_energy_eV": {"r²SCAN+rVV10": -2.25, "rev-vdW-DF2": -1.81, "optB88-vdW": -1.68, "spread": "0.57 eV (25%)"}, "vibrations": "calculated", "log10_prefactor_per_second_at_250_C": 12.0, "notes_on_the_results": {"doubts": ["Its reaction energy is that of a lower form of the product, to which no way was calculated."]}}, "log10_rate_of_the_fastest_reaction_per_site_per_second": {"r²SCAN+rVV10": [5.4, 5.3, 5.3], "rev-vdW-DF2": [5.4, 5.3, 5.1], "optB88-vdW": [5.4, 5.2, 4.7], "spread": [0.0, 0.1, 0.6]}, "other_reactions": [{"equation": "SiMe₃(NMe₂) → SiMe₃* + NMe₂*", "doubts": ["Some of these results are doubtful; see the notes after them."], "r²SCAN+rVV10": {"reaction_energy_eV": -2.14}, "notes_on_the_results": {"doubts": ["No path was found.", "On its path the molecule comes near its periodic image, so the values include that contact.", "Its reaction energy is that of a lower form of the product, to which no way was calculated."]}}]}, "TiO₂": {"cell": "1.46 nm², 117 atoms before the gas, 1×1 k-points and 540 eV", "whole_molecule": {"held_by": "1 bond between its N and the face's Ti", "shortest_distances_Å": {"its N to the face's Ti": 2.36}, "its_most_stretched_bond": "Si–N, by 5%", "bader_charge_of_the_bound_molecule_e": 0.12, "binding_energy_eV": {"r²SCAN+rVV10": -1.22, "rev-vdW-DF2": -0.99, "optB88-vdW": -1.27, "HSE06-D3(BJ)": -1.28, "ωB97M-V": -1.29, "spread": "0.30 eV (25%)"}, "vibrations": "calculated", "desorption": {"log10_rate_constant_per_second": {"r²SCAN+rVV10": [6.2, 8.7, 10.4], "rev-vdW-DF2": [8.9, 10.9, 12.2], "optB88-vdW": [5.7, 8.3], "HSE06-D3(BJ)": [5.5, 8.2, 9.9], "ωB97M-V": [5.4]}}}, "fastest_reaction_by_r²SCAN+rVV10_at_250_C": {"equation": "O–H* + SiMe₃(NMe₂) → O–SiMe₃* + HNMe₂", "sort": "exchange of its NMe₂ with the face's O–H", "lengths_at_its_top_Å": {"O–H, parting": 1.97, "H–N, forming": 1.02, "Si–O, forming": 2.14}, "barrier_eV": {"r²SCAN+rVV10": 0.41, "rev-vdW-DF2": 0.26, "optB88-vdW": 0.25, "HSE06-D3(BJ)": 0.36, "spread": "0.16 eV (39%)"}, "top_eV": {"r²SCAN+rVV10": -0.81, "rev-vdW-DF2": -0.74, "optB88-vdW": -1.01, "HSE06-D3(BJ)": -0.92, "spread": "0.27 eV (33%)"}, "reaction_energy_with_the_by_product_in_the_gas_eV": {"r²SCAN+rVV10": -1.23, "rev-vdW-DF2": -1.14, "optB88-vdW": -1.32, "HSE06-D3(BJ)": -1.38, "spread": "0.24 eV (20%)"}, "desorption_barrier_of_the_by_product_eV": {"r²SCAN+rVV10": 0.4, "rev-vdW-DF2": 0.32, "optB88-vdW": 0.45, "HSE06-D3(BJ)": 0.39, "spread": "0.13 eV (32%)"}, "vibrations": "calculated", "log10_prefactor_per_second_at_250_C": 12.7}, "log10_rate_of_the_fastest_reaction_per_site_per_second": {"r²SCAN+rVV10": [5.3, 4.8], "rev-vdW-DF2": [5.1, 3.3], "optB88-vdW": [5.4, 5.3, 5.1], "HSE06-D3(BJ)": [5.4, 5.2, 4.7]}, "other_reactions": [{"equation": "SiMe₃(NMe₂) → SiC₅H₁₅N(H)*, with what it took from the face in brackets", "r²SCAN+rVV10": {"reaction_energy_eV": -1.56}, "notes_on_the_results": {"doubts": ["No barrier was found.", "At 250 °C its product mostly falls back."]}}, {"equation": "SiMe₃(NMe₂) → SiMe₃* + NMe₂*", "doubts": ["Some of these results are doubtful; see the notes after them."], "r²SCAN+rVV10": {"reaction_energy_eV": -1.31}, "notes_on_the_results": {"doubts": ["At 250 °C its product mostly falls back.", "Its reaction energy is that of a lower form of the product, to which no way was calculated."]}}]}}, "inhibitor_layers": {"Ru(0001)": {"form": "a layer of SiC₅H₁₄N from SiMe₃(NMe₂), held by C–Ru and N–Ru bonds (SiMe₃(NMe₂) → SiC₅H₁₄N* + ½ H₂)", "molecules_in_the_cell": 3, "molecules_per_nm2": 1.9, "height_Å": 5.4, "bonds_to_the_face": {"C–Ru": {"for_each_molecule": 3.0, "mean_Å": 2.33}, "N–Ru": {"for_each_molecule": 1.0, "mean_Å": 2.34}}, "share_of_the_face_hidden_from_above": 0.8, "widest_opening_from_above_Å": 1.8, "widest_opening_with_one_missing_Å": 7.6, "energy_of_adding_the_first_eV": {"r²SCAN+rVV10": -1.65, "rev-vdW-DF2": -1.35, "optB88-vdW": -1.29, "spread": "0.36 eV (22%)"}, "loss_by_heat": {"equation": "C₅H₁₄NSi* → CH₂* + C₄H₁₂NSi*", "doubts": ["Only the scission of one of each molecule's Si–C bonds was searched. Its other bonds may part far sooner.", "Some of these results are doubtful; see the notes after them."], "top_eV": {"r²SCAN+rVV10": 0.25, "rev-vdW-DF2": 0.23, "optB88-vdW": 0.3, "spread": "0.07 eV (28%)"}, "reaction_energy_eV": {"r²SCAN+rVV10": -0.73, "rev-vdW-DF2": -0.68, "optB88-vdW": -0.59, "spread": "0.14 eV (19%)"}, "vibrations": "calculated and estimated", "log10_rate_of_crossing_its_top_per_molecule_per_second": {"r²SCAN+rVV10": [10.1, 10.6, 11.0], "rev-vdW-DF2": [10.3, 10.8, 11.1], "optB88-vdW": [9.4, 10.1, 10.5], "spread": [0.9, 0.7, 0.6]}, "notes_on_the_results": {"doubts": ["By r²SCAN+rVV10 at 250 °C its product mostly falls back, so its rate of crossing is an upper limit on its decomposing by this path.", "Another proposed path, which might be lower, came to nothing in DFT.", "In C₅H₁₄NSi* → CH₂* + C₄H₁₂NSi* nothing was followed to the gas. Its products were reached by no joined path, and may still lie far above their lowest places. So the molecule may decompose nearly as fast as it crosses that top.", "Its reaction energy is that of a lower form of the product, to which no way was calculated."]}}, "loss_by_H₂O": {"equation": "C₅H₁₄NSi* + H₂O → SiMe₃(NMe₂) + OH*", "doubts": ["Some of these results are doubtful; see the notes after them."], "top_eV": {"r²SCAN+rVV10": 0.43, "rev-vdW-DF2": 0.57, "optB88-vdW": 0.48, "spread": "0.14 eV (33%)"}, "reaction_energy_with_the_by_product_in_the_gas_eV": {"r²SCAN+rVV10": 0.86, "rev-vdW-DF2": 0.68, "optB88-vdW": 0.64, "spread": "0.22 eV (26%)"}, "the_same_with_the_product_settled_to_a_lower_form_which_the_rates_do_not_use_eV": {"r²SCAN+rVV10": 0.73, "rev-vdW-DF2": 0.61, "optB88-vdW": 0.6, "spread": "0.13 eV (18%)"}, "vibrations": "calculated", "log10_rate_per_molecule_per_second": {"r²SCAN+rVV10": [-1.7, -0.8, -0.2], "rev-vdW-DF2": [-3.2, -2.1, -1.3], "optB88-vdW": [-2.2, -1.3, -0.6], "spread": [1.5, 1.3, 1.1]}, "notes_on_the_results": {"doubts": ["The layer is crowded, in that its weakest molecule gains 0.4 eV less than a lone one in r²SCAN+rVV10. Any one molecule's loss can relieve that, so a fast loss may only thin the layer."]}}}, "TiO₂": {"form": "a layer of SiC₃H₉ from SiMe₃(NMe₂), held by Si–O bonds, in place of some of the face's H (SiMe₃(NMe₂) + H* → SiC₃H₉* + C₂H₇N)", "molecules_in_the_cell": 5, "molecules_per_nm2": 3.4, "height_Å": 3.5, "bonds_to_the_face": {"Si–O": {"for_each_molecule": 1.0, "mean_Å": 1.67}}, "share_of_the_face_hidden_from_above": 0.91, "widest_opening_from_above_Å": 1.5, "widest_opening_with_one_missing_Å": 3.0, "face's_protons_left_in_the_cell": {"O–H": 1}, "energy_of_adding_the_first_eV": {"r²SCAN+rVV10": -1.23, "rev-vdW-DF2": -1.14, "optB88-vdW": -1.32, "HSE06-D3(BJ)": -1.38, "ωB97M-V": -1.24, "spread": "0.24 eV (20%)"}, "loss_by_H₂O": {"equation": "C₃H₉OSi* + H₂O → C₃H₁₀OSi + OH*", "top_eV": {"r²SCAN+rVV10": 0.25, "rev-vdW-DF2": 0.39, "optB88-vdW": 0.33, "HSE06-D3(BJ)": 0.47, "ωB97M-V": 0.42, "spread": "0.22 eV (88%)"}, "reaction_energy_with_the_by_product_in_the_gas_eV": {"r²SCAN+rVV10": 0.64, "rev-vdW-DF2": 0.63, "optB88-vdW": 0.82, "HSE06-D3(BJ)": 0.81, "ωB97M-V": 0.7, "spread": "0.19 eV (30%)"}, "vibrations": "calculated", "log10_rate_per_molecule_per_second": {"r²SCAN+rVV10": [-1.0, -0.5, -0.1], "rev-vdW-DF2": [-2.6, -1.7, -1.2], "optB88-vdW": [-2.0, -1.2, -0.7], "HSE06-D3(BJ)": [-3.6, -2.5, -1.8], "ωB97M-V": [-2.9, -2.0, -1.4], "spread": [2.6, 2.0, 1.7]}}}}, "precursor_on_a_full_layer": {"Ru(0001)": {"note": "These take the layer as given, though r²SCAN+rVV10 doesn't show it to stay at 150 or 250 or 350 °C.", "cell": "1.57 nm², with 163 atoms in the slab and its layer, 2×2 k-points and a cutoff of 510 eV", "whole_molecule": {"held_by": "no bond or hydrogen bond, going by distances", "shortest_distances_Å": {"its H to an inhibitor's H": 2.19}, "height_of_its_Ti_above_the_undisturbed_layer's_highest_heavy_atom_Å": 2.7, "bader_charge_of_the_bound_molecule_e": 0.01, "binding_energy_eV": {"r²SCAN+rVV10": -0.69, "rev-vdW-DF2": -0.58, "optB88-vdW": -0.84, "spread": "0.26 eV (38%)"}, "vibrations": "estimated", "desorption": {"log10_rate_constant_per_second": {"r²SCAN+rVV10": [12.0, "at once", "at once"], "rev-vdW-DF2": ["at once", "at once", "at once"], "optB88-vdW": [10.1, 11.8, 12.9]}}}, "fastest_reaction_by_r²SCAN+rVV10_at_250_C": {"equation": "Ti(NMe₂)₄ → C₈H₂₃N₄Ti* + H*, by C–H scission", "doubts": ["Some of these results are doubtful; see the notes after them."], "sort": "scission of one of its C–H bonds", "lengths_at_its_top_Å": {"C–H, parting": 1.62}, "vibrations": "estimated", "log10_prefactor_per_second_at_250_C": 10.5, "notes_on_the_results": {"doubts": ["By r²SCAN+rVV10 at 250 °C its H could return within a second, so its rate holds only if that H is carried off.", "The search moved inhibitors by up to 2.9 Å across the face, and the energies include that. No barrier to those moves was calculated, so the layer may block more than this shows."]}}, "other_reactions": [{"equation": "Ti(NMe₂)₄ → Ti(NMe₂)₃* + NMe₂*", "doubts": ["Some of these results are doubtful; see the notes after them."], "notes_on_the_results": {"doubts": ["At 250 °C its product mostly falls back.", "Its saddle wasn't followed down to the reactants and the products.", "The search moved inhibitors by up to 6.0 Å across the face, and the energies include that. No barrier to those moves was calculated, so the layer may block more than this shows."]}}]}, "TiO₂": {"cell": "1.46 nm², with 177 atoms in the slab and its layer, 1×1 k-points and a cutoff of 540 eV", "not_searched": ["The layer leaves no site for exchange of its NMe₂ with the face's O–H.", "The clean face's reaction Ti(NMe₂)₄ → Ti(NMe₂)₃* + NMe₂* wasn't searched here."], "whole_molecule": {"held_by": "no bond or hydrogen bond, going by distances", "shortest_distances_Å": {"its H to an inhibitor's H": 2.27}, "height_of_its_Ti_above_the_undisturbed_layer's_highest_heavy_atom_Å": 1.9, "bader_charge_of_the_bound_molecule_e": 0.01, "binding_energy_eV": {"r²SCAN+rVV10": -0.63, "rev-vdW-DF2": -0.59, "optB88-vdW": -0.9, "HSE06-D3(BJ)": -0.71, "spread": "0.31 eV (49%)"}, "vibrations": "estimated", "desorption": {"log10_rate_constant_per_second": {"r²SCAN+rVV10": [12.7, "at once", "at once"], "rev-vdW-DF2": ["at once", "at once", "at once"], "optB88-vdW": [9.4, 11.2, 12.4], "HSE06-D3(BJ)": [11.7, "at once", "at once"]}}}, "fastest_reaction_by_r²SCAN+rVV10_at_250_C": {"equation": "O–[C₃H₉Si]* + Ti(NMe₂)₄ → O–Ti(NMe₂)₃* + [C₃H₉Si]NMe₂, where the inhibitor's group is in square brackets", "doubts": ["Some of these results are doubtful; see the notes after them."], "sort": "an attack across the Si–O bond that anchors the inhibitor", "lengths_at_its_top_Å": {"Si–O, parting": 1.77, "Si–N, forming": 2.09, "Ti–O, forming": 3.04}, "reaction_energy_with_the_by_product_in_the_gas_eV": {"r²SCAN+rVV10": -0.46, "rev-vdW-DF2": -0.33, "optB88-vdW": -0.5, "HSE06-D3(BJ)": -0.5, "spread": "0.17 eV (37%)"}, "desorption_barrier_of_the_by_product_eV": "The products lie under 0.1 eV higher apart than where the path ended, which may be a strained state.", "vibrations": "estimated", "log10_prefactor_per_second_at_250_C": 8.7, "notes_on_the_results": {"doubts": ["Its saddle wasn't followed down to the reactants and the products.", "Other bonds changed too, or an inhibitor was pushed up, and the energies include that."]}}}}, "precursor_on_a_layer_with_one_molecule_missing": {"Ru(0001)": {"note": "These take the layer as given, though r²SCAN+rVV10 doesn't show it to stay at 150 or 250 or 350 °C.", "cell": "1.57 nm², with 142 atoms in the slab and its layer, 2×2 k-points and a cutoff of 510 eV", "doubts": ["Some of these results are doubtful; see the notes after them."], "not_searched": ["No further reaction was searched, since in the learned potential the precursor reacts freely with the face itself."], "whole_molecule": {"held_by": "bonding of its Ti to the face's Ru and bonding of its N to the face's Ru", "shortest_distances_Å": {"its Ti to the face's Ru": 2.71, "its N to the face's Ru": 2.17}, "height_of_its_Ti_above_the_undisturbed_layer's_highest_heavy_atom_Å": -2.2, "bader_charge_of_the_bound_molecule_e": -0.12, "binding_energy_eV": {"r²SCAN+rVV10": -2.79, "rev-vdW-DF2": -2.18, "optB88-vdW": -2.31, "spread": "0.61 eV (22%)"}, "vibrations": "estimated", "desorption": {"log10_prefactor_per_second_at_250_C": 24.2, "log10_rate_constant_per_second": {"r²SCAN+rVV10": [-8.4, -2.2, 2.0], "rev-vdW-DF2": [-1.1, 3.8, 7.0], "optB88-vdW": [-2.6, 2.5, 6.0], "spread": [7.3, 6.0, 5.0]}}}, "fastest_reaction_by_r²SCAN+rVV10_at_250_C": {"equation": "Ti(NMe₂)₄ → C₈H₂₃N₄Ti* + H*, by C–H scission", "doubts": ["Some of these results are doubtful; see the notes after them."], "sort": "scission of one of its C–H bonds", "lengths_at_its_top_Å": {"C–H, parting": 1.51}, "barrier_eV": {"r²SCAN+rVV10": 0.48, "rev-vdW-DF2": 0.43, "optB88-vdW": 0.54, "spread": "0.11 eV (23%)"}, "reaction_energy_eV": {"r²SCAN+rVV10": -3.36, "rev-vdW-DF2": -2.68, "optB88-vdW": -2.69, "spread": "0.68 eV (20%)"}, "vibrations": "estimated", "log10_prefactor_per_second_at_250_C": 13.3, "notes_on_the_results": {"doubts": ["Its saddle wasn't followed down to the reactants and the products.", "The search moved inhibitors by up to 2.9 Å across the face, and the energies include that. No barrier to those moves was calculated, so the layer may block more than this shows."]}}, "log10_rate_of_the_fastest_reaction_per_site_per_second": {"r²SCAN+rVV10": [4.1], "rev-vdW-DF2": [4.1], "optB88-vdW": [4.1]}, "notes_on_the_results": {"doubts": ["The search moved inhibitors by up to 2.9 Å across the face, and the energies include that. No barrier to those moves was calculated, so the layer may block more than this shows."]}}, "TiO₂": {"cell": "1.46 nm², with 165 atoms in the slab and its layer, 1×1 k-points and a cutoff of 540 eV", "not_searched": ["The clean face's reaction Ti(NMe₂)₄ → Ti(NMe₂)₃* + NMe₂* wasn't searched here."], "whole_molecule": {"held_by": "hydrogen bonding of its N to the face's H", "shortest_distances_Å": {"its N to the face's H": 1.7}, "height_of_its_Ti_above_the_undisturbed_layer's_highest_heavy_atom_Å": 0.5, "bader_charge_of_the_bound_molecule_e": 0.08, "binding_energy_eV": {"r²SCAN+rVV10": -0.89, "rev-vdW-DF2": -0.72, "optB88-vdW": -1.08, "HSE06-D3(BJ)": -0.89, "spread": "0.36 eV (40%)"}, "vibrations": "estimated", "desorption": {"log10_prefactor_per_second_at_250_C": 18.8, "log10_rate_constant_per_second": {"r²SCAN+rVV10": [9.6, 11.4, 12.5], "rev-vdW-DF2": [11.5, 13.0, "at once"], "optB88-vdW": [7.3, 9.5, 11.0], "HSE06-D3(BJ)": [9.6, 11.4, 12.5], "spread": [3.5, null]}}}, "fastest_reaction_by_r²SCAN+rVV10_at_250_C": {"equation": "O–H* + Ti(NMe₂)₄ → O–Ti(NMe₂)₃* + HNMe₂", "sort": "exchange of its NMe₂ with the face's O–H", "lengths_at_its_top_Å": {"O–H, parting": 1.12, "H–N, forming": 1.42, "Ti–O, forming": 3.85}, "barrier_eV": "Its top lies below the bound state that is given.", "reaction_energy_with_the_by_product_in_the_gas_eV": {"r²SCAN+rVV10": -1.43, "rev-vdW-DF2": -1.27, "optB88-vdW": -1.6, "HSE06-D3(BJ)": -1.55, "spread": "0.33 eV (23%)"}, "desorption_barrier_of_the_by_product_eV": {"r²SCAN+rVV10": 0.29, "rev-vdW-DF2": 0.09, "optB88-vdW": 0.26, "HSE06-D3(BJ)": 0.07, "spread": "0.22 eV (76%)"}, "vibrations": "calculated and estimated", "log10_prefactor_per_second_at_250_C": 10.5}, "log10_rate_of_the_fastest_reaction_per_site_per_second": {"rev-vdW-DF2": [4.0, 2.7, 1.6], "optB88-vdW": [4.0], "HSE06-D3(BJ)": [3.8, 2.7]}, "other_reactions": [{"equation": "O–[C₃H₉Si]* + Ti(NMe₂)₄ → O–Ti(NMe₂)₃* + [C₃H₉Si]NMe₂, where the inhibitor's group is in square brackets", "r²SCAN+rVV10": {"reaction_energy_with_the_by_product_in_the_gas_eV": -0.4}}, {"equation": "Ti(NMe₂)₄ → its products* (H–N formed)", "doubts": ["Some of these results are doubtful; see the notes after them."], "r²SCAN+rVV10": {"reaction_energy_eV": -1.05}, "notes_on_the_results": {"doubts": ["No barrier was found.", "At 250 °C its product mostly falls back.", "That nothing hinders its way from the gas is the learned potential's finding alone.", "Its product has a TiC₈H₂₅N₄ with no bond to the face or the layer. Whether that would stay wasn't calculated.", "Other bonds changed too, or an inhibitor was pushed up, and the energies include that."]}}]}}, "comparison": {"about": "These are calculated steps on ideal slabs, and no forecast of whether or where a film grows, even where the methods agree. A rule that we built on such steps called 22 of 50 published cases of selective deposition rightly (44%), where always saying “no selectivity” gets 25. What follows comes from the same states as the rates above. The precursor's uptake is how often an empty site gains it for at least a second. Where the bound molecule stays that long, every collision is assumed to count, less any that a calculated saddle before that state turns back. Otherwise it's the collisions times the chance of its likeliest reaction that leaves its central atom there. It has a range where a product can fall back or carry that atom off, or where the whole molecule, if it ignored its neighbours, would fill most sites but leaves within a second, as the further step that uses that state up takes a second or no time. Where r²SCAN+rVV10 has a by-product leave within that second, its calculated exit is the further step, and gives no range. By our own criterion the inhibitor stays where a lone molecule takes the layer's form within 100 s at 100 Pa, and then can't return to the gas within a second. A form that loses an H to a metal, or an acidic one to a bare metallic nitride's N or a metal's adsorbed O (whose hop to the metal is assumed), stays instead unless it's over 0.2 eV uphill in free energy, with that H adsorbed or gone as H₂ at 0.1 Pa, and always where we lack the H's energy. The layer is then taken to be complete, unless heat removes one of its molecules, or takes one over the top of a scission on a metal (other than a β hydrogen's), within a second, which may only thin it, and the precursor then has no rate. Nor has it where a form that wouldn't last crosses such a top, or loses one of two fragments other than H, sooner than it returns to the gas. Otherwise, where no form stays the surface is taken to be clean, though a few molecules may still break there, and where only another form does, whose layer wasn't calculated, the precursor has no rate. A layer is full by our own cut-off on what a further molecule gains, and a missing molecule's site is as it was before the inhibitor came. Further bonds, cross-links and reactions of a molecule's leftover ligands are left out, and only a few sorts of loss were searched. A form that has given off a by-product is assumed not to return, though on a hydroxylated oxide it might, by taking a neighbouring OH's proton.", "the_inhibitor's_fate": {"Ru(0001)": {"note": "These leave out a possible way of decomposing, which wasn't searched.", "r²SCAN+rVV10": ["thins or decomposes", "thins or decomposes", "thins or decomposes"], "rev-vdW-DF2": ["thins or decomposes", "thins or decomposes", "thins or decomposes"], "optB88-vdW": ["thins or decomposes", "thins or decomposes", "thins or decomposes"]}, "TiO₂": {"note": "These leave out its decomposition, which has no calculated rate.", "r²SCAN+rVV10": ["stays", "stays", "stays"], "rev-vdW-DF2": ["stays", "stays", "stays"], "optB88-vdW": ["stays", "stays", "stays"], "HSE06-D3(BJ)": ["stays", "stays", "stays"]}}, "log10_of_the_precursor's_uptake_on_Ru(0001)_over_that_on_TiO₂": {"without the inhibitor": {"r²SCAN+rVV10": [0.0, 0.0, 0.0], "rev-vdW-DF2": [0.0, 0.0, 0.0], "optB88-vdW": [0.0, 0.0, 0.0], "spread": [0.0, 0.0, 0.0]}}, "at_250_C": {"the inhibitor": "By r²SCAN+rVV10, on Ru(0001) the inhibitor thins or decomposes, and on TiO₂ it stays. On Ru(0001) heat breaks up a better-held molecule of the layer in very roughly 10^-11 s (C₅H₁₄NSi* → CH₂* + C₄H₁₂NSi*, -0.7 eV), though its fragments may rejoin. What that leaves can differ from the calculated gap. On Ru(0001) H₂O removes a better-held molecule of the layer in about 10^1 s (C₅H₁₄NSi* + H₂O → SiMe₃(NMe₂) + OH*, +0.9 eV), which may only thin it, as it's crowded. What that leaves can differ from the calculated gap. On TiO₂ H₂O removes a better-held molecule of the layer in about 10^0 s (C₃H₉OSi* + H₂O → C₃H₁₀OSi + OH*, +0.6 eV). What that leaves can differ from the calculated gap. On TiO₂ no rate is given for the layer's loss by heat. The film's own surface is like TiO₂, so in this model further doses of the inhibitor would fare on the film as they do there.", "without the inhibitor": "By r²SCAN+rVV10, on Ru(0001) the precursor binds by 3.7 eV and stays, and is assumed to be taken up at every collision, which is an upper limit, as any barrier on its way in is left out. On TiO₂ the precursor is taken up by reacting (O–H* + Ti(NMe₂)₄ → O–Ti(NMe₂)₃* + HNMe₂), at about 10^4 s⁻¹. On TiO₂ DFT didn't search for a barrier on the way to that path's start, so the rate may be too high. Its calculated uptake is within tenfold on the two by all 3 methods. It's over 1 s⁻¹ on both by all 3 methods."}}}